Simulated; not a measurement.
{"formula": "YMg5", "space_group": "P-62m", "property": "relaxed structure and formation energy", "method": {"name": "r²SCAN", "program": "dft", "known_error": "On alloys and other crystals with few anions or none in our tests, it missed measured formation enthalpies by 0.05 eV per atom and volumes by 1.5% on average. Its competing phases and elements may have used any of our builds. Put on one zero, their energies agreed within 0.13 meV per atom in nine of ten, but about one magnetic run in fifty ended in another state."}, "notes": ["The hull is built from a list of measured and predicted phases of these elements, in the same method. Most of those were relaxed by a learned potential and then loosely by DFT, which in a few left the potential's cell as it was.", "In our tests the cohesive energies of 22 transition metals missed by 0.4 eV per atom on average, and a compound carries its elements' errors in proportion.", "The states at the Fermi level are averaged over about 0.1 eV.", "A label such as Mg1 counts that element's sites, in the structure's order.", "The formation energy is relative to hcp Y (ferromagnetic in r²SCAN, unlike the real metal; the moments lower that metal by about 40 meV per Y atom) and hcp Mg.", "The relaxed crystal is itself among the listed phases, one from the Materials Project."], "values": {"formation_energy_eV_per_atom": -0.02, "energy_above_hull_meV_per_atom": 49, "cohesive_energy_eV_per_atom": 2.13, "band_gap_eV": 0.0, "states_at_fermi_level_per_eV_per_atom": 0.5, "unenhanced_sommerfeld_coefficient_mJ_per_K2_per_mol_of_atoms": 1.18, "density_g_per_cm3": 2.38, "volume_Å3_per_atom": 24.48, "magnetic_order": "none", "dimensions_of_bonding": 3, "is_polar": false, "nearest_neighbours_Å": {"Mg–Mg": 3.12, "Y–Mg": 3.33}, "neighbours": {"Y": "12 Mg (6 at 3.33 and 6 at 3.37 Å) [anticuboctahedron]", "Mg1": "9 Mg (6 at 3.12 and 3 at 3.33 Å) and 3 Y at 3.33 Å [anticuboctahedron]", "Mg2": "8 Mg at 3.12 Å and 2 Y at 3.37 Å"}, "lowest_mixture_of_other_formulas": [{"formula": "Y2Mg7", "space_group": "Cmcm", "share_of_atoms": 0.75, "formation_energy_eV_per_atom": -0.092, "structure_is_by_analogy": true}, {"formula": "Mg", "share_of_atoms": 0.25}], "energy_above_that_mixture_meV_per_atom": 49}, "structure": {"cell": {"a": 5.769, "c": 5.096}, "sites": [["Y", "1a", 0, 0, 0], ["Mg", "2c", "1/3", "2/3", 0], ["Mg", "3g", 0.382, 0, 0.5]], "relaxed_in": "r²SCAN", "before_relaxation": {"source": "a calculated one from the Open Quantum Materials Database", "space_group": "P-62m", "cell": {"a": 5.733, "c": 5.17}, "sites": [["Y", "1a", 0, 0, 0], ["Mg", "2c", "1/3", "2/3", 0], ["Mg", "3g", 0.3659, 0, 0.5]]}}, "notes_on_the_results": {"notes": ["DFT reaches this structure both by itself and after a learned potential has taken the relaxation's first steps. No distortion of lower symmetry was looked for, except any that an order of spins or orbitals brings, so the crystal may be unstable against one.", "Another structure of this formula, one from Alexandria in space group Cmmm, lies 26 meV per atom below the crystal. That structure has a formation energy of −0.046 eV per atom and 24.4 Å³ per atom, and is listed with 6 atoms in its primitive cell. On its own mesh of k-points, that structure's gap is zero in r²SCAN.", "No lower state came from starting with parallel or opposed spins."]}, "run_times": {"relaxation_and_ground_state": ["The learned potential PET-MAD, first guess at the structure, which DFT may not use (6 atoms): 12 s on 4 vCPUs (AMD EPYC).", "r²SCAN single point, 9 runs: from 7 s (6 atoms, 252 k-points, light settings) to 29 s (12 atoms, 126 k-points, spin-polarised, light settings) on 4 vCPUs (Intel Xeon), summing to 2.2 min.", "r²SCAN single point (12 atoms, 144 k-points, spin-polarised, light settings): 12 s on 16 vCPUs (AMD EPYC).", "r²SCAN relaxation, 3 runs (6 atoms): from 12 s (150 k-points, 4 steps) to 19 s (392 k-points, 5 steps) on 4 vCPUs (Intel Xeon), summing to 46 s.", "r²SCAN relaxation (6 atoms, 810 k-points, 5 steps): 9 s on 16 vCPUs (Intel Xeon).", "r²SCAN single point with band energies (6 atoms, 392 k-points, bands at 147 k-points): 17 s on 4 vCPUs (Intel Xeon).", "Together these used 20 vCPU-minutes."]}}